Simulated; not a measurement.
{"material": "amorphous Bi₆₁Al₃₂Ta₇ oxide", "nominal_atomic_percent": {"Al": 12.45, "Bi": 23.74, "O": 61.09, "Ta": 2.72}, "how_its_cells_were_made": "The learned potential PET-MAD-S 1.6 cooled 6 melts of about 100 atoms (starting temperature 3500 to 4100 K) at 77 to 89 K/ps, with its pressure corrected to DFT's, to 45% of their starting temperature, and then to 300 K in a few ps. VASP, in r²SCAN+rVV10 without spin, then relaxed each glass's atoms and volume at 0 K. Springs kept the hot anions from pairing. So fast a quench leaves more disorder than a real glass has, and the composition may really crystallise or unmix.", "cell": "Number 5 of 6. One cell's values scatter about the glass's.", "atoms_in_the_cell": {"Al": 13, "Bi": 24, "O": 63, "Ta": 3}, "structure": {"method": "A learned potential's quench, last relaxed in r²SCAN+rVV10 by our DFT code.", "cubic_cell_side_angstrom": 11.784, "positions_angstrom": {"Al": [[2.91, 3.31, 3.71], [6.23, 10.8, 1.41], [4.08, 3.73, 6.15], [9.73, 7.64, 4.91], [7.48, 8.77, 6.31], [8.43, 10.17, 3.65], [10.52, 0.84, 11.63], [3.15, 7.17, 5.82], [0.28, 6.13, 6.12], [9.22, 6.92, 10.8], [9.93, 5.54, 8.19], [9.56, 4.54, 5.32], [3.05, 9.91, 1.41]], "Bi": [[11.23, 3.96, 11.32], [0.67, 8.89, 3.84], [1.55, 0.5, 4.1], [6.65, 10.55, 9.15], [10.46, 0.05, 6.33], [0.41, 9.37, 0.03], [3.99, 9.82, 4.68], [10.26, 8.71, 8.52], [3.24, 8.86, 9.02], [8.86, 9.86, 0.1], [9.12, 2.61, 8.6], [9.79, 1.86, 3.1], [2.34, 6.02, 11.17], [2.16, 1.49, 0.71], [5.64, 2.21, 3.23], [7.47, 1.75, 0.2], [0.85, 3.07, 6.82], [5.81, 5.92, 4.32], [7.01, 0.36, 5.72], [5.75, 7.87, 0.13], [0.96, 11.59, 9.13], [0.32, 5.23, 2.71], [5.92, 6.63, 7.78], [8.38, 4.96, 1.6]], "O": [[11.1, 11.16, 10.89], [8.24, 0.22, 7.34], [0.25, 1.49, 5.52], [3.58, 1.73, 3.19], [9.67, 8.94, 3.72], [2.21, 1.57, 7.77], [9.61, 5.47, 11.69], [11.31, 6.44, 7.65], [7.51, 9.92, 2.2], [4.74, 10.0, 1.64], [10.78, 1.64, 7.84], [9.16, 0.42, 0.89], [4.59, 1.38, 8.84], [5.14, 6.23, 10.69], [0.63, 5.68, 0.58], [8.73, 0.12, 3.98], [1.94, 4.06, 10.23], [5.29, 3.29, 1.54], [3.47, 5.11, 0.8], [2.56, 10.14, 3.13], [3.5, 3.89, 7.86], [2.45, 8.47, 0.58], [8.97, 6.7, 9.08], [1.17, 9.5, 9.9], [5.2, 5.15, 6.27], [8.15, 2.72, 1.98], [6.77, 8.86, 7.88], [11.37, 4.66, 5.36], [9.01, 3.02, 4.65], [6.07, 6.05, 1.46], [8.67, 9.87, 9.66], [10.51, 4.06, 2.03], [7.31, 10.03, 5.09], [1.54, 3.59, 2.7], [10.45, 4.19, 9.21], [9.07, 4.55, 7.03], [11.44, 10.58, 7.68], [7.23, 4.13, 11.7], [2.02, 11.15, 0.66], [2.98, 11.62, 5.49], [2.3, 8.71, 5.39], [5.34, 11.17, 6.82], [5.08, 9.21, 10.01], [4.67, 3.5, 10.56], [9.13, 6.05, 4.51], [7.9, 7.78, 11.6], [2.99, 10.8, 8.25], [2.45, 3.2, 5.41], [4.41, 4.1, 4.18], [6.91, 10.68, 11.54], [0.06, 1.71, 0.6], [9.19, 8.43, 6.42], [10.59, 8.06, 10.79], [4.11, 7.66, 7.24], [1.98, 5.95, 6.03], [6.69, 7.27, 5.87], [6.15, 0.72, 1.72], [2.38, 1.43, 10.43], [4.19, 7.23, 4.39], [11.48, 7.48, 5.14], [9.67, 2.09, 10.7], [0.16, 10.72, 4.62], [4.76, 2.04, 6.19]], "Ta": [[5.31, 4.69, 0.24], [3.93, 0.64, 7.24], [3.33, 2.87, 9.43]]}}, "density": {"method": "The volume that VASP's r²SCAN+rVV10 gave after the learned potential's quench.", "known_error": "It was 4% from the measured density (root mean square) in 45 oxide glasses and dense films.", "g_per_cm3": 7.02}, "thermal_conductivity": {"method": "Calculated by the harmonic theory of Allen and Feldman, in r²SCAN+rVV10 without spin, by our plane-wave PAW DFT code. That relaxed the cell's atoms again at its volume, to 0.003 eV/Å, and found its force constants by perturbation theory, at 500 eV and Γ. They were interpolated to 4×4×4 wavevectors, with the long-ranged forces of the Born charges. A mode's diffusivity sums its couplings to the others by the heat flux, and we gave that sum's delta function a Gaussian's standard deviation of 0.94 meV, which is four spacings of the lower half of the modes. The modes have Bose–Einstein statistics, and the structure is frozen at every temperature. Anharmonicity, the long free paths of sound waves, any electrons' heat and a film's interfaces are left out.", "known_error": "It usually reads low, and it failed its check on films. For about 55 bulk oxide glasses at room temperature, it gave a median 0.8 of the measured value, and 0.65 to 1.1 for eight in ten. About a quarter of those were measured as diffusivities, which we multiplied by our own heat capacities. For 19 oxide and nitride films the median was 0.8 too, but that range was 0.5 to 1.6, and it predicted the changes between one laboratory's films no better than assuming none. In–Zn and In–Ga–Zn oxides read 0.45 to 0.75, and no oxide of Hf or Zr could be checked. Other temperatures are nearly unchecked, and the cold values can be much lower still, as Si₃N₄'s was at 100 K.", "cautions": ["Some of these results are doubtful; see the notes after them."], "at_300_k_w_per_m_k": 0.557, "along_x_y_and_z_at_300_k_w_per_m_k": [0.567, 0.567, 0.535], "by_temperature_w_per_m_k": {"100 K": 0.298, "150 K": 0.399, "200 K": 0.471, "250 K": 0.521, "300 K": 0.557, "400 K": 0.6, "500 K": 0.625, "600 K": 0.639}, "notes_on_the_results": {"cautions": ["In this cell, some interpolated modes away from Γ are imaginary, and are left out."]}}, "dielectric_response": {"method": "Perturbation theory in r²SCAN+rVV10 by our DFT code, on a shifted 2×2×2 mesh, with the ions' part from the harmonic modes at Γ. One soft mode can dominate that part in a cell.", "known_error": "These weren't themselves checked against measurements. In 356 oxide cells both constants were a median 2% above those of a method in VASP, whose static constant erred by about 25% against measured oxides. That one was 1.6 to 1.8 times too high for five of nine films with much La or Zr, and only 0.4 to 0.6 of the four highest measured constants, those of Nb₂O₅, SrTa₂O₆, LaLuO₃ and a bismuth borate.", "electronic_dielectric_constant": 4.34, "static_dielectric_constant": 24.2, "mean_born_charges_e": {"Al": 2.77, "Bi": 3.87, "O": -2.36, "Ta": 6.54}}, "run_times": ["r²SCAN+rVV10 relaxation, perturbation theory with a field and Allen–Feldman sums in our DFT code (103 atoms): 761 s on 16 vCPUs (AMD EPYC)."]}